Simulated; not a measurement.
{"formula": "KBeF3", "space_group": "P2_12_12_1", "property": "band gap", "method": {"name": "HSE06, without phonons or spin–orbit coupling, but for the values that name the coupling", "program": "dft"}, "notes": ["HSE06's band edges were sought on its k-mesh, at points where the ground state's bands lie at or near their edges, and where its own levels pointed to a narrower gap. So a place that symmetry doesn't fix is usually taken from those bands, and is only rough.", "Coordinates of k are in the reciprocal axes of the conventional cell."], "values": {"band_gap_eV": 9.4, "gap_type": "indirect, but nearly direct", "valence_top_at": "near k = (0.43, 0, 0)", "conduction_bottom_at": "Γ", "least_direct_gap_eV": 9.43, "least_direct_gap_at": "Γ", "band_gap_with_spin_orbit_eV": 9.4}, "structure": {"cell": {"a": 4.463, "b": 5.442, "c": 11.956}, "sites": [["K", "4a", 0.2252, 0.1843, 0.3593], ["Be", "4a", 0.1607, 0.7976, 0.5711], ["F", "4a", 0.1892, 0.2834, 0.9558], ["F", "4a", 0.2318, 0.6146, 0.6621], ["F", "4a", 0.2346, 0.0641, 0.5939]], "relaxed_in": "r²SCAN", "starting_structure": "a calculated one from the Materials Project"}, "ground_state": {"method": "r²SCAN", "program": "dft", "energy_above_hull_meV_per_atom": 0, "band_gap_eV": 8.03, "magnetic_order": "none"}, "notes_on_the_results": {"notes": ["Spin–orbit coupling doesn't change the gap in r²SCAN on this structure, and so is taken not to change HSE06's."], "on_the_method": {"known_error": "In our tests on 19 halides to which it gave over 6 eV, HSE06 was 2 eV narrower than the measured gap on average."}}, "run_times": {"this_property": ["HSE06 single point with band energies (20 atoms, 30 k-points, bands at 7 k-points): 18 s on 16 vCPUs (AMD EPYC).", "r²SCAN+SOC single point with band energies (20 atoms, 40 k-points, with a search for the band edges over many further k-points): 37 s on 16 vCPUs (AMD EPYC).", "Together these used 15 vCPU-minutes.", "Of these, the runs added for a study of the band edges with spin–orbit coupling (methods run: r²SCAN+SOC) used 9.9 vCPU-minutes.", "A calculation may also rest on runs that weren't added for it."]}}